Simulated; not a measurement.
{"formula": "LaPO4", "space_group": "P2_1/c", "property": "surface energy and band edges", "of": {"face": "(0 0 1)", "termination": "half a plane of O, with La at 0.22 Å beneath it as cut"}, "method": {"name": "r²SCAN on a slab, with HSE06 for the band edges that are marked so", "program": "dft", "known_error": "In our tests on ten faces, ionisation energies were on average 0.4 eV off in HSE06 and 0.8 in r²SCAN, and up to 1.1 and 1.7 too low (MgO), and seven faces' affinities 0.3 and 0.4 eV off on average, and up to 0.9 and 1.2; the surface energy is untested."}, "notes": ["The band edges are the crystal's own, and leave out the face's states in the gap.", "The cut leaves half of one plane on each side, and a face that ends in a whole plane can have very different values.", "The cut breaks 17.3 La–O (2.49 to 2.69 Å) and 4.3 P–O (1.53 Å) bonds per nm², for the two new faces together.", "The slab is bare and stoichiometric. A learned potential (PET-OMat) chose its cut and starting positions, from which r²SCAN relaxed it, with its middle held. A reconstruction may have been missed.", "The remaining notes are on the crystal's structure and ground state.", "The gap in r²SCAN is typically 20 to 30% too narrow, by our tests."], "caution": "Some of these results are doubtful; see the notes after them.", "values": {"surface_energy_J_per_m2": 0.85, "ionisation_energy_eV": 7.66, "electron_affinity_eV": 2.29, "ionisation_energy_hse06_eV": 8.5, "electron_affinity_hse06_eV": 1.02, "gap_at_face_eV": 4.83, "filled_surface_states_above_valence_top_eV": 0.54, "tensile_surface_stress_averaged_over_directions_N_per_m": 1.2, "outer_atoms_move_out_from_slab_middle_A": {"O": 0.65}}, "structure": {"cell": {"a": 6.511, "b": 7.097, "c": 8.299, "beta": 126.42}, "sites": [["La", "4e", 0.1818, 0.16, 0.2826], ["P", "4e", 0.3078, 0.6638, 0.1953], ["O", "4e", 0.1173, 0.6693, 0.6195], ["O", "4e", 0.1958, 0.5078, 0.2506], ["O", "4e", 0.3293, 0.6075, 0.0264], ["O", "4e", 0.4186, 0.215, 0.1291]], "relaxed_in": "r²SCAN", "starting_structure": "a measured one from the Crystallography Open Database", "slab": {"atoms": 72, "thickness_A": 20.0, "surface_cell": {"a": 6.51, "b": 7.1, "gamma": 90.0}}}, "ground_state": {"method": "r²SCAN", "program": "dft", "energy_above_hull_meV_per_atom": 0, "magnetic_order": "none"}, "notes_on_the_results": {"notes": ["Relaxing forms new P–O bonds of 1.57 Å in place of severed ones.", "It moves O atoms by up to 2.3 Å, so the values are of a face that has rearranged, and may no longer end as it was cut.", "Another cut of this face gives 0.71 J/m².", "The remaining notes are on the crystal's structure and ground state.", "Only estimates put some other structures of this formula higher, so one may still be lower. They rest partly on a stored DFT result in the DFT code's r²SCAN, and partly on structures that a learned potential relaxed, and DFT didn't."]}, "run_times": {"this_property": ["The learned potential PET-OMat, first guess at the structure, which DFT may not use (24 atoms): 9 s on 4 vCPUs (AMD EPYC).", "The learned potential PET-OMat, screening and relaxations of candidate slabs, 3 runs (at most 128 atoms): from 4.0 min (1 face) to 19 min (16 faces) on 16 vCPUs (AMD EPYC), summing to 28 min.", "r²SCAN relaxation in a fixed cell, 8 runs (cell with vacuum): from 22 s (48 atoms, 9 k-points, 7 steps) to 61 s (72 atoms, 9 k-points, 6 steps) on 16 vCPUs (AMD EPYC), summing to 5.2 min.", "r²SCAN single point, 9 runs (cell with vacuum): from 14 s (48 atoms, 12 k-points) to 55 s (120 atoms, 12 k-points) on 16 vCPUs (AMD EPYC), summing to 4.1 min.", "r²SCAN single point, 6 runs: from 14 s (24 atoms, 48 k-points) to 35 s (48 atoms, 4 k-points, cell with vacuum) on 4 vCPUs (AMD EPYC), summing to 2.6 min.", "r²SCAN single point with band energies, 4 runs (12 k-points, cell with vacuum): from 58 s (72 atoms, bands at 20 k-points) to 2.2 min (120 atoms, bands at 17 k-points) on 16 vCPUs (AMD EPYC), summing to 5.5 min.", "r²SCAN single point with band energies, 2 runs (24 atoms, bands at 1 k-point): 9 s (3×3×3 k-mesh) and 11 s (24 k-points) on 4 vCPUs (AMD EPYC).", "HSE06 single point with band energies (24 atoms, 3×3×3 k-mesh, bands at 2 k-points): 28 s on 16 vCPUs (AMD EPYC).", "HSE06 single point, 4 runs (4 k-points, cell with vacuum): from 13 min (48 atoms) to 2.3 h (72 atoms) on 16 vCPUs (AMD EPYC), summing to 3.0 h.", "Together these used 59 vCPU-hours.", "These runs were for 4 cuts of its faces together."]}}